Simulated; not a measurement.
{"formula": "Sr5Ca3Te8", "space_group": "R-3m", "property": "infrared spectrum", "method": {"name": "r²SCAN+rVV10, from the harmonic vibrations at Γ and the Born charges, with the response to a field in r²SCAN", "program": "dft", "known_error": "In our tests of r²SCAN on 200 measured infrared and Raman lines of 41 crystals, half of the frequencies were within 1.6% and nine in ten within 7%, soft ones worst, but no intensity was compared with a measurement."}, "notes": ["By symmetry, the optical modes are 3A1g + 4Eg, seen in Raman spectra alone; 8A2u + 11Eu, seen in infrared spectra alone; and 3A1u + A2g, seen in neither.", "Only a few kinds of bond are examined in naming a mode's motion, so it may also stretch others.", "The lines are at their harmonic, transverse frequencies. Stability away from Γ wasn't calculated. Intensities are areas, averaged over directions and for a mole of the formula as it's written. A relative one has the largest as 100, and is null where symmetry forbids the line. Brackets give the direction of the field that is absorbed. Only the main shares of the kinetic energy are given.", "The values leave out spin–orbit coupling.", "The remaining notes are on the crystal's structure and ground state.", "The gap in r²SCAN+rVV10 is typically 20 to 30% too narrow, by our tests.", "With spin–orbit coupling a gap in r²SCAN+rVV10 is usually too narrow, so it needn't be nearer the real one than the gap without."], "values": {"infrared_active_lines": 19, "strongest_line_cm-1": 146, "its_intensity_km_per_mol": 963, "total_intensity_km_per_mol": 3173, "highest_polar_longitudinal_frequency_cm-1": 206, "lines": [{"frequency_cm-1": 51, "symmetry": "Eu (⊥ c)", "relative_intensity": 0, "raman_active": false, "kinetic_energy": "Te 62%, Sr 35%"}, {"frequency_cm-1": 52, "symmetry": "A2u (∥ c)", "relative_intensity": 0, "raman_active": false, "kinetic_energy": "Te 62%, Sr 33%"}, {"frequency_cm-1": 53, "symmetry": "A1u", "relative_intensity": null, "raman_active": false, "kinetic_energy": "Te 67%, Sr 26%"}, {"frequency_cm-1": 53, "symmetry": "Eu (⊥ c)", "relative_intensity": 0, "raman_active": false, "kinetic_energy": "Te 68%, Sr 24%"}, {"frequency_cm-1": 77, "symmetry": "Eu (⊥ c)", "relative_intensity": 0, "raman_active": false, "kinetic_energy": "Te 63%, Sr 34%"}, {"frequency_cm-1": 78, "symmetry": "A2u (∥ c)", "relative_intensity": 0, "raman_active": false, "kinetic_energy": "Te 67%, Sr 28%"}, {"frequency_cm-1": 84, "symmetry": "A2g", "relative_intensity": null, "raman_active": false, "kinetic_energy": "Te 100%"}, {"frequency_cm-1": 84, "symmetry": "Eg", "relative_intensity": null, "raman_active": true, "kinetic_energy": "Te 100%"}, {"frequency_cm-1": 85, "symmetry": "Eg", "relative_intensity": null, "raman_active": true, "kinetic_energy": "Te 100%"}, {"frequency_cm-1": 86, "symmetry": "A1g", "relative_intensity": null, "raman_active": true, "kinetic_energy": "Te 100%"}, {"frequency_cm-1": 99, "symmetry": "Eg", "relative_intensity": null, "raman_active": true, "kinetic_energy": "Te 100%", "motion": "stretches Sr–Te"}, {"frequency_cm-1": 106, "symmetry": "Eu (⊥ c)", "relative_intensity": 24, "raman_active": false, "kinetic_energy": "Sr 76%", "motion": "stretches Sr–Te"}, {"frequency_cm-1": 107, "symmetry": "A2u (∥ c)", "relative_intensity": 5, "raman_active": false, "kinetic_energy": "Sr 89%", "motion": "stretches Sr–Te"}, {"frequency_cm-1": 107, "symmetry": "Eu (⊥ c)", "relative_intensity": 0, "raman_active": false, "kinetic_energy": "Sr 87%", "motion": "stretches Sr–Te"}, {"frequency_cm-1": 108, "symmetry": "A1u", "relative_intensity": null, "raman_active": false, "kinetic_energy": "Sr 70%, Te 16%", "motion": "stretches Sr–Te"}, {"frequency_cm-1": 109, "symmetry": "Eg", "relative_intensity": null, "raman_active": true, "kinetic_energy": "Te 100%"}, {"frequency_cm-1": 110, "symmetry": "A1g", "relative_intensity": null, "raman_active": true, "kinetic_energy": "Te 100%"}, {"frequency_cm-1": 110, "symmetry": "Eu (⊥ c)", "relative_intensity": 0, "raman_active": false, "kinetic_energy": "Sr 62%, Te 20%, Ca 18%", "motion": "stretches Sr–Te"}, {"frequency_cm-1": 118, "symmetry": "A1g", "relative_intensity": null, "raman_active": true, "kinetic_energy": "Te 100%", "motion": "stretches Sr–Te"}, {"frequency_cm-1": 129, "symmetry": "A2u (∥ c)", "relative_intensity": 63, "raman_active": false, "kinetic_energy": "Sr 62%, Te 29%", "motion": "stretches Sr–Te"}, {"frequency_cm-1": 133, "symmetry": "Eu (⊥ c)", "relative_intensity": 35, "raman_active": false, "kinetic_energy": "Sr 61%, Te 25%", "motion": "stretches Sr–Te"}, {"frequency_cm-1": 135, "symmetry": "A2u (∥ c)", "relative_intensity": 15, "raman_active": false, "kinetic_energy": "Sr 61%, Te 30%", "motion": "stretches Sr–Te"}, {"frequency_cm-1": 141, "symmetry": "Eu (⊥ c)", "relative_intensity": 54, "raman_active": false, "kinetic_energy": "Sr 51%, Te 39%", "motion": "stretches Sr–Te"}, {"frequency_cm-1": 143, "symmetry": "A2u (∥ c)", "relative_intensity": 6, "raman_active": false, "kinetic_energy": "Sr 59%, Te 39%", "motion": "stretches Sr–Te"}, {"frequency_cm-1": 146, "symmetry": "Eu (⊥ c)", "relative_intensity": 100, "raman_active": false, "kinetic_energy": "Ca 76%, Te 19%", "motion": "stretches Ca–Te"}, {"frequency_cm-1": 147, "symmetry": "A1u", "relative_intensity": null, "raman_active": false, "kinetic_energy": "Ca 79%, Te 17%", "motion": "stretches Ca–Te"}, {"frequency_cm-1": 150, "symmetry": "Eu (⊥ c)", "relative_intensity": 1, "raman_active": false, "kinetic_energy": "Ca 70%, Te 19%", "motion": "stretches Ca–Te"}, {"frequency_cm-1": 185, "symmetry": "A2u (∥ c)", "relative_intensity": 12, "raman_active": false, "kinetic_energy": "Ca 73%, Sr 25%", "motion": "stretches Ca–Te"}, {"frequency_cm-1": 185, "symmetry": "Eu (⊥ c)", "relative_intensity": 7, "raman_active": false, "kinetic_energy": "Ca 73%, Sr 26%", "motion": "stretches Ca–Te"}, {"frequency_cm-1": 193, "symmetry": "A2u (∥ c)", "relative_intensity": 8, "raman_active": false, "kinetic_energy": "Ca 84%, Sr 15%", "motion": "stretches Ca–Te"}]}, "structure": {"cell": {"a": 9.26, "c": 22.692}, "sites": [["Sr", "3a", 0, 0, 0], ["Sr", "3b", 0, 0, 0.5], ["Sr", "9d", 0.5, 0, 0.5], ["Ca", "9e", 0.5, 0, 0], ["Te", "6c", 0, 0, 0.2542], ["Te", "18h", 0.1638, 0.8362, 0.5862]], "relaxed_in": "r²SCAN+rVV10", "starting_structure": "a calculated one from the Alexandria database"}, "ground_state": {"method": "r²SCAN+rVV10", "program": "dft", "energy_above_hull_meV_per_atom": 9, "magnetic_order": "none"}, "notes_on_the_results": {"notes": ["The Born charges, as means over directions and each element's atoms, are 2.36 for Sr, 2.36 for Ca and −2.36 for Te."]}, "run_times": {"this_property": ["r²SCAN+rVV10 finite-difference Γ-point phonons with their ground state (16 atoms, 3×3×3 k-mesh): 74 s on 16 vCPUs (Intel Xeon).", "r²SCAN DFPT permittivity and Born charges with their ground state (16 atoms, 3×3×3 k-mesh, further k-points of its own for the field's response): 48 s on 16 vCPUs (AMD EPYC).", "Together these used 33 vCPU-minutes."]}}